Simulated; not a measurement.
{"formula": "Ca4Bi2O", "space_group": "I4/mmm", "property": "relaxed structure and formation energy", "method": {"name": "r²SCAN+rVV10", "program": "dft", "known_error": "On compounds with a large volume per atom in our tests, it missed measured formation enthalpies by 0.06 eV per atom and volumes by 1.7% on average. Its competing phases and elements may have used one too. Put on one zero, their energies agreed within 0.13 meV per atom in nine of ten, but about one magnetic run in fifty ended in another state."}, "notes": ["A learned potential took the relaxation's first steps, and DFT finished it. No distortion of lower symmetry was looked for, except any that an order of spins or orbitals brings, so the crystal may be unstable against one.", "The values with spin–orbit coupling rest on a further run, with no atom moved. All the others leave it out. In our tests on four compounds of Pb, formation energies lay 0.12 eV per atom below measured enthalpies on average without the coupling, and 0.03 below with it.", "The hull is built from a list of measured and predicted phases of these elements, in the same method. Most of those were relaxed by a learned potential and then loosely by DFT, which in a few left the potential's cell as it was.", "Without spin–orbit coupling, which lowers free atoms of Tl, Pb, Bi and Po, the cohesive energy is too high.", "A label such as Ca1 counts that element's sites, in the structure's order.", "The formation energy is relative to fcc Ca, rhombohedral Bi and O₂ molecules.", "Our list of phases has no other structure of this formula, so none was compared.", "Without spin–orbit coupling, the gap in r²SCAN+rVV10 of a compound of Pb, Bi or Po can be far wider than the real one, as it is in PbTe and Bi₂Te₃.", "With spin–orbit coupling a gap in r²SCAN+rVV10 is usually too narrow, so it needn't be nearer the real one than the gap without."], "values": {"formation_energy_eV_per_atom": -1.757, "energy_above_hull_meV_per_atom": 0, "cohesive_energy_eV_per_atom": 4.16, "band_gap_eV": 1.15, "gap_is_direct": false, "least_direct_gap_eV": 1.44, "density_g_per_cm3": 5.4, "volume_Å3_per_atom": 26.09, "magnetic_order": "none", "formation_energy_with_spin_orbit_eV_per_atom": -1.735, "band_gap_with_spin_orbit_eV": 0.63, "least_direct_gap_with_spin_orbit_eV": 0.95, "dimensions_of_bonding": 3, "is_polar": false, "nearest_neighbours_Å": {"Ca–O": 2.36, "Ca–Bi": 3.22}, "neighbours": {"Ca1": "2 O at 2.36 Å (180° apart) and 4 Bi at 3.30 Å", "Ca2": "1 O at 2.68 Å and 5 Bi (1 at 3.22 and 4 at 3.35 Å)", "Bi": "9 Ca (1 at 3.22, 4 at 3.30 and 4 at 3.35 Å)", "O": "6 Ca (4 at 2.36 and 2 at 2.68 Å) [OCa₆ octahedron, uneven bonds]"}, "shortest_distances_of_other_pairs_Å": {"Ca–Ca": 3.33}, "lowest_mixture_of_other_formulas": [{"formula": "Ca3Bi2", "space_group": "Pnma", "share_of_atoms": 0.714, "formation_energy_eV_per_atom": -1.056, "structure_is_from": "our own calculations"}, {"formula": "CaO", "space_group": "Fm-3m", "share_of_atoms": 0.286, "formation_energy_eV_per_atom": -3.28, "structure_is_from": "the Materials Project"}], "energy_above_that_mixture_meV_per_atom": -65}, "structure": {"cell": {"a": 4.714, "c": 16.432}, "sites": [["Ca", "4c", 0, 0.5, 0], ["Ca", "4e", 0, 0, 0.1632], ["Bi", "4e", 0, 0, 0.3594], ["O", "2a", 0, 0, 0]], "relaxed_in": "r²SCAN+rVV10", "before_relaxation": {"source": "a calculated one from the Open Quantum Materials Database", "space_group": "I4mm", "cell": {"a": 4.732, "c": 16.601}, "sites": [["Ca", "2a", 0, 0, 0], ["Ca", "2a", 0, 0, 0.327], ["Ca", "4b", 0, 0.5, 0.1587], ["Bi", "2a", 0, 0, 0.5186], ["Bi", "2a", 0, 0, 0.8004], ["O", "2a", 0, 0, 0.1515]]}}, "notes_on_the_results": {"notes": ["The crystal's relaxation began in space group I4mm with 7 atoms in the primitive cell, and ended within 0.03 Å of the higher symmetry of space group I4/mmm.", "The relaxed crystal is itself among the listed phases, one from the Materials Project, and the Materials Project or the COD lists a sample in that entry's space group, which needn't be the relaxed crystal's.", "No moments survive from a start with parallel spins.", "The band gap is indirect, from Γ to the zone-boundary point k = (0, 0, 1). The least direct gap lies at a point near k = (0, 0, 0.48). Here k is in the reciprocal axes of the conventional cell."]}, "run_times": {"relaxation_and_ground_state": ["The learned potential PET-MAD, first guess at the structure, which DFT may not use (7 atoms): 14 s on 4 vCPUs (Intel Xeon).", "r²SCAN+rVV10 single point, 2 runs (7 atoms): 8 s (36 k-points) and 11 s (75 k-points, spin-polarised) on 4 vCPUs (AMD EPYC).", "r²SCAN+rVV10 relaxation, 2 runs (7 atoms, 75 k-points): 11 s (3 steps) and 12 s (6 steps) on 4 vCPUs (AMD EPYC).", "r²SCAN+rVV10 relaxation (7 atoms, 243 k-points, 4 steps): 7 s on 16 vCPUs (Intel Xeon).", "r²SCAN+rVV10 single point with band energies, 3 runs (7 atoms, 75 k-points): from 8 s (bands at 12 k-points) to 13 s (bands at 39 k-points) on 4 vCPUs (AMD EPYC), summing to 30 s.", "r²SCAN+rVV10+SOC single point with band energies (7 atoms, 36 k-points, bands at 10 k-points): 22 s on 4 vCPUs (AMD EPYC).", "r²SCAN+rVV10+SOC single point with band energies (7 atoms, 36 k-points, with a search for the band edges over many further k-points): 9 s on 16 vCPUs (AMD EPYC).", "Together these used 11 vCPU-minutes."]}}